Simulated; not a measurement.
{"formula": "BaMoTeO5F2", "space_group": "P2_1/c", "property": "electric field gradients and quadrupole couplings", "method": {"name": "r²SCAN", "program": "dft", "known_error": "In our tests on 74 crystals, 83 quadrupole couplings of various elements lay typically 10% from the measured ones, and within 25% four times in five, though small ones can be far off."}, "notes": ["The gradients are for atoms at rest. Vzz is the tensor's principal value of largest size. A coupling is the size of eQVzz/h, for the isotope's tabulated quadrupole moment Q (Stone, IAEA, INDC(NDS)-0833, 2021). A site's number counts its element's sites in the structure's order.", "Spin–orbit coupling is left out, which can move the gradients at and beside Te. In our tests it moved some heavy elements' by next to nothing, and Bi's in Bi₂Se₃ by over half.", "The remaining notes are on the crystal's structure and ground state.", "In a wide-gap oxide of Ti, V, Nb, Ta, Mo or W, the gap in r²SCAN is typically 0 to 15% below the measured edge of absorption, by our tests."], "structure": {"cell": {"a": 5.46, "b": 10.113, "c": 12.326, "beta": 115.94}, "sites": [["Ba", "4e", 0.0822, 0.0411, 0.346], ["Mo", "4e", 0.3833, 0.2383, 0.644], ["Te", "4e", 0.4311, 0.6136, 0.5688], ["O", "4e", 0.2771, 0.1008, 0.1481], ["O", "4e", 0.2874, 0.1634, 0.759], ["O", "4e", 0.2699, 0.7408, 0.765], ["O", "4e", 0.2898, 0.5155, 0.4054], ["O", "4e", 0.4062, 0.2483, 0.9862], ["F", "4e", 0.0099, 0.6718, 0.9746], ["F", "4e", 0.4175, 0.0336, 0.6016]], "relaxed_in": "r²SCAN", "starting_structure": "a measured one from the Crystallography Open Database"}, "values": {"sites": {"Ba": {"Vzz_1e21_V_per_m2": -7.4, "asymmetry": 0.57, "isotope": "137Ba", "quadrupole_coupling_size_MHz": 42.2, "highest_NQR_line_MHz": 22.2}, "Mo": {"Vzz_1e21_V_per_m2": 4.76, "asymmetry": 0.65, "isotope": "95Mo", "quadrupole_coupling_size_MHz": 2.53, "highest_NQR_line_MHz": 0.71}, "Te": {"Vzz_1e21_V_per_m2": -48.3, "asymmetry": 0.13}, "O1": {"Vzz_1e21_V_per_m2": 2.97, "asymmetry": 0.61, "Vzz_axis": "at 85° to its shortest bond (to Mo)", "isotope": "17O", "quadrupole_coupling_size_MHz": 1.84, "highest_NQR_line_MHz": 0.518}, "O2": {"Vzz_1e21_V_per_m2": 6.86, "asymmetry": 0.17, "Vzz_axis": "at 44° to its shortest bond (to Mo)", "isotope": "17O", "quadrupole_coupling_size_MHz": 4.25, "highest_NQR_line_MHz": 1.27}, "O3": {"Vzz_1e21_V_per_m2": 3.9, "asymmetry": 0.58, "Vzz_axis": "at 88° to its shortest bond (to Mo)", "isotope": "17O", "quadrupole_coupling_size_MHz": 2.41, "highest_NQR_line_MHz": 0.684}, "O4": {"Vzz_1e21_V_per_m2": 10.6, "asymmetry": 0.68, "Vzz_axis": "at 24° to its shortest bond (to Te)", "isotope": "17O", "quadrupole_coupling_size_MHz": 6.54, "highest_NQR_line_MHz": 1.82}, "O5": {"Vzz_1e21_V_per_m2": 11.3, "asymmetry": 0.29, "Vzz_axis": "towards a neighbouring Te", "isotope": "17O", "quadrupole_coupling_size_MHz": 6.98, "highest_NQR_line_MHz": 2.06}, "F1": {"Vzz_1e21_V_per_m2": 5.1, "asymmetry": 0.09}, "F2": {"Vzz_1e21_V_per_m2": 5.26, "asymmetry": 0.14}}}, "ground_state": {"method": "r²SCAN", "program": "dft", "energy_above_hull_meV_per_atom": 0, "magnetic_order": "none"}, "notes_on_the_results": {"notes": ["By Löwdin's projections, O2's p orbital along the axis of Vzz holds 1.51 electrons, and the two across it 1.70 each on average; O4's p orbital along the axis of Vzz holds 1.47 electrons, and the two across it 1.76 each on average; O5's p orbital along the axis of Vzz holds 1.46 electrons, and the two across it 1.77 each on average. These counts move charge from anions to cations, so they compare only between sites with like neighbours, and to about 0.03 electron. In our tests such counts followed large changes of a gradient, but not always those of about 10%."]}, "run_times": {"this_property": ["r²SCAN single point with electric field gradients (40 atoms, 72 k-points): 21 s on 16 vCPUs (AMD EPYC).", "r²SCAN single point (40 atoms, 72 k-points): 36 s on 16 vCPUs (AMD EPYC).", "Together these used 15 vCPU-minutes."]}}